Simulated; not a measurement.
{"formula": "TiPdPt4", "space_group": "Cmmm", "property": "plasma frequency and Fermi velocity", "method": {"name": "r²SCAN", "program": "The DFT code and BoltzTraP2 26.3.1", "known_error": "In our tests on 28 metals, its plasma frequencies missed the measured ones by 13% in the median and were mostly too high, most of all in the magnets Fe and FeSn, at 1.7 and 2.6 times the measured."}, "notes": ["BoltzTraP2 interpolated the bands from 961 irreducible k-points. The sums over the Fermi surface are at 300 K, without spin–orbit coupling. The plasma frequency is Drude's, unscreened. All electrons are taken to have one mean free path λ, which isn't calculated. Correlations that make electrons heavier are left out."], "values": {"plasma_frequency_eV": 4.59, "rms_fermi_velocity_1e5_m_per_s": 4.15, "resistivity_times_mean_free_path_1e-16_ohm_m2": 11.0, "lowest_plasma_frequency_eV": 3.57, "highest_plasma_frequency_eV": 5.1, "resistivity_times_mean_free_path_along_best_axis_1e-16_ohm_m2": 9.3, "resistivity_times_mean_free_path_along_worst_axis_1e-16_ohm_m2": 15.6}, "structure": {"cell": {"a": 3.875, "b": 11.804, "c": 3.953}, "sites": [["Ti", "2a", 0, 0, 0], ["Pd", "2c", 0.5, 0, 0.5], ["Pt", "4i", 0, 0.3415, 0], ["Pt", "4j", 0, 0.1645, 0.5]], "relaxed_in": "r²SCAN", "starting_structure": "a calculated one from the Alexandria database"}, "ground_state": {"method": "r²SCAN", "program": "dft", "energy_above_hull_meV_per_atom": 26, "magnetic_order": "none"}, "notes_on_the_results": {"notes": ["The plasma frequency is 5.10 eV along a, 4.94 along c and 3.57 along b, with a root mean square of 4.59. On their own k-mesh, these sums have 0.70 states per eV and atom at the Fermi level.", "The resistivity times λ is 9.30 × 10⁻¹⁶ Ω m² along a, 9.90 along c and 15.6 along b, with a harmonic mean of 11.0."]}, "run_times": {"this_property": ["r²SCAN single point with band energies, 3 runs (6 atoms, 480 k-points): from 12 s (bands at 149 k-points) to 20 s (bands at 320 k-points) on 4 vCPUs (AMD EPYC), summing to 51 s.", "r²SCAN single point with band energies, 2 runs (6 atoms, 480 k-points): 9 s (bands at 375 k-points) and 10 s (bands at 961 k-points) on 16 vCPUs (AMD EPYC).", "BoltzTraP2, band interpolation and Boltzmann transport, 3 runs (6 atoms, 6 bands): from 6 s (149 irreducible k-points) to 10 s (961 irreducible k-points) on 4 vCPUs (Intel Xeon), summing to 24 s.", "Together these used 10 vCPU-minutes."]}}